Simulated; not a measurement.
{"formula": "Ni3Cr2O8", "space_group": "C222_1", "property": "effective masses", "method": {"name": "r²SCAN+U without spin–orbit coupling or phonons, as the bare bands' conductivity masses, averaged over each edge's carriers at 300 K", "program": "The DFT code and BoltzTraP2 26.3.1"}, "notes": ["A carrier's mass is the harmonic mean over directions.", "The distance to the next band is the least at one k-point, among the states within 0.1 eV of the edge.", "A density-of-states mass is that of one band with both spins which would hold as many carriers.", "The moments are held in their order, which a real crystal may have lost at 300 K. Another order, even of nearly the same energy, can halve or double a heavy mass.", "These masses can depend strongly on the U, and with the same U two codes differed by a quarter in one of our tests. Real carriers in such a crystal may hop as small polarons, which are left out.", "Coordinates of k are in the reciprocal axes of the conventional cell.", "The remaining notes are on the crystal's structure and ground state.", "In our tests on oxides, the gap in r²SCAN with a U missed measured ones by 0.5 eV on average, and was about as often too wide as too narrow.", "r²SCAN+U can choose the wrong magnetic order, or give one to a crystal that really has none.", "With a U, an order of the d orbitals can distort a crystal far more than it really does."], "caution": "Some of these results are doubtful; see the notes after them.", "structure": {"cell": {"a": 5.897, "b": 11.343, "c": 8.143}, "sites": [["Ni", "4a", 0.242, 0, 0], ["Ni", "4b", 0, 0.1321, 0.25], ["Ni", "4b", 0, 0.6268, 0.25], ["Cr", "8c", 0.248, 0.374, 0.1195], ["O", "8c", 0.0152, 0.3824, 0.001], ["O", "8c", 0.0169, 0.1192, 0.4991], ["O", "8c", 0.2428, 0.2509, 0.7336], ["O", "8c", 0.2478, 0.0002, 0.7516]], "relaxed_in": "r²SCAN+U (U = 2.4 eV on Ni and 1 eV on Cr)", "starting_structure": "a guess, made by putting other elements into another crystal's structure, and relaxing or resizing it with learned potentials"}, "values": {"electron_mass_mₑ": 2.6, "electron_masses_by_direction_mₑ": {"along c": 2.0, "along a": 2.7, "along b": 3.5}, "electron_density_of_states_mass_mₑ": 1.4, "effective_density_of_conduction_states_at_300_K_per_cm3": 4.3e+19, "conduction_bottom_at": "Γ", "distance_to_the_next_conduction_band_of_its_spin_eV": 0.15, "distance_to_the_conduction_bottom_of_the_other_spin_eV": 1.06, "hole_mass_mₑ": 3.9, "hole_masses_by_direction_mₑ": {"along c": 2.4, "along a": 5.1, "along b": 6.4}, "hole_density_of_states_mass_mₑ": 3.6, "effective_density_of_valence_states_at_300_K_per_cm3": 1.7e+20, "valence_top_at": "near k = (0.28, 1, 0)", "distance_to_the_next_valence_band_of_its_spin_eV": 0.1, "distance_to_the_valence_top_of_the_other_spin_eV": 1.26}, "ground_state": {"method": "r²SCAN+U", "program": "dft", "energy_above_hull_meV_per_atom": 67, "magnetic_order": "ferrimagnetic", "kind_of_order_is_decided_in_this_method": false}, "notes_on_the_results": {"notes": ["The gap of these bands, 0.19 eV, is well under HSE06's, 1.69, but HSE06 can overstate the gaps of such compounds, so either may be the nearer.", "The real crystal may be a metal, without these band edges.", "The remaining notes are on the crystal's structure and ground state.", "The crystal's relaxation began in space group Cmce with 26 atoms in the primitive cell, and didn't keep that symmetry.", "The magnetic order is undecided, since the lowest states are too close to rank with confidence."], "on_the_method": {"known_error": "We have no test on magnets or on bands as narrow as its holes', whose masses depend strongly on the functional and the U, and whose real carriers often hop as small polarons."}}, "run_times": {"this_property": ["r²SCAN+U single point with band energies, 5 runs (26 atoms, 160 k-points, spin-polarised): from 48 s (bands at 48 k-points) to 3.7 min (bands at 287 k-points) on 16 vCPUs, summing to 13 min.", "BoltzTraP2, band interpolation and Boltzmann transport (26 atoms, 8 bands, 409 irreducible k-points): 6 s on 4 vCPUs (AMD EPYC).", "Together these used 3.4 vCPU-hours."]}}